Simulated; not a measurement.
{"step": "AlClI3* → AlI3* + Cl*", "face": "NiAl(100)", "about": "Part of a network of reactions for the thermal atomic layer deposition of NiAl on itself. The slab was cut from the crystal at rev-vdW-DF2's lattice (a = 2.881 Å), and is 8.6 Å thick, with its lowest 57% of atoms held and Al outermost. In rev-vdW-DF2 its surface energy is 26% above that of the lowest face that was tried, (110), at chemical potentials midway between those of the film's equilibria with its two neighbouring solids. In rev-vdW-DF2's tests of this slab with Cl, CO and an adatom, a finer k-mesh than the energies' moved an energy of adsorption by up to 0.02 eV (1.4%), a wider cell (where the site was the same) by 0.007 eV (0.4%), and more held layers by 0.03 eV (1.9%), where the percentages are of those energies' mean size.", "method": "Plane-wave PAW DFT in our DFT code. rev-vdW-DF2 made the structures and vibrations, from starts that learned potentials proposed, and r²SCAN+rVV10, optB88-vdW and RPBE are single points on those structures. optB88-vdW is close kin to rev-vdW-DF2, so their agreement shows little, and RPBE has no dispersion, so it binds large fragments too weakly. A star marks what is adsorbed. Each fragment is alone in its cell on a clean face, where a film that grows is crowded and rough. Energies are electronic, with no zero-point energy unless they say so. The slab is Al48Ni36, with its lowest 48 atoms held, in a cell of 1.00 nm² by 27.5 Å, with a dipole correction. Its k-mesh is 2×2 shifted for structures and 3×3 shifted for energies, which are extrapolated from a Gaussian smearing of 0.2 eV. Each energy had a search for lower electronic states. rev-vdW-DF2's also tested for a magnet, and the other methods have spin only where it found one. Wavenumbers are with the slab held still, so by the reduced mass the stretch of a bond to one of its atoms is too low, by up to about half where that atom is much the lighter. Reactants and products are each at their lowest found, and apart, from runs that aren't among those timed here. For a metal complex that any cycle doses, a whole silane, H2, O2, O3 and N2O, that is only among the forms in which it lands from the gas. Atoms count as bonded within 1.22 times the sum of their covalent radii plus 0.1 Å, and hollows of different stacking aren't told apart.", "search": "The learned potential PET-MAD began 18 scans and 40 guesses with the bonds half made, and refined the lowest, which it also tried at 24 other places. Another learned potential climbed from 32 copies of the lowest tops. DFT tried 2 of the lowest paths, and a lower one may exist. Moves between sites and conformers are taken to be faster than the step. One calculator jumped between all these structures, which is the likely cause of any warning on its trajectory's energy.", "known_errors": ["Against 15 barriers of small molecules on Ru, Rh, Ir and NiAl, derived from measurements (three are those of functionals that match molecular beams, one of them RPBE), the mean absolute error was 0.41 eV (46% of the mean size) in rev-vdW-DF2, 0.50 (55%) in r²SCAN+rVV10, 0.35 (39%) in optB88-vdW and 0.16 (18%) in RPBE. On average rev-vdW-DF2 put the 7 from the gas 0.56 eV (77%) too low, the 5 splittings on the surface 0.29 eV (31%) too low and the 3 recombinations 0.28 eV (22%) too high. In rev-vdW-DF2, 29 differences between them of over 0.2 eV (0.87 on average) were 58% off, and 86% had the right sign. So rev-vdW-DF2 missed our pass mark (0.2 eV and 25%, with differences under 50% off and 85% right in sign). RPBE met it. Trends between faces are barely tested. No measured case had a halogen, a precursor or a large ligand, or was on Mo or a silicide.", "In all 26 whole reactions that were checked against tabulated enthalpies (of metal halides, carbonyls and RuO₄), all four methods put the way from the gaseous precursor to the film too far uphill, by a mean 1.6 to 1.9 eV a molecule (47% to 57% of the mean size). Their spread doesn't show this error, and how it's shared among the steps is unknown.", "A random 162 steps were searched again on PET-MAD alone, about three times as hard and from another seed. In rev-vdW-DF2 its top was over 0.1 eV lower (about 14% of a typical barrier) in 24, and that much higher in 11. Only 10 of the lower ones were converged saddles that lead to the products, and those were at most 0.5 eV lower.", "As a test of the program alone, VASP made r²SCAN+rVV10 single points on the same structures for 1099 steps of smaller fragments without spin. Its barriers differed from our DFT code's by a mean 0.004 eV (0.6% of their mean size), and by at most 0.03."], "outcome": "The top is a saddle that was converged on DFT's forces, with a negative curvature along its mode. DFT relaxations from its two sides gave the structures before and after it. Those could stop at 0.05 eV/Å, so either may be a shelf and no true minimum.", "top_above_the_reactants_eV": {"rev-vdW-DF2": 0.19, "r²SCAN+rVV10": 0.23, "optB88-vdW": 0.19, "RPBE": 0.18, "range": "0.05 eV, 25% of their mean size (0.04 eV without RPBE)"}, "reaction_energy_eV": {"rev-vdW-DF2": 0.06, "r²SCAN+rVV10": 0.08, "optB88-vdW": 0.07, "RPBE": -0.04, "range": "0.12 eV, of values near zero (0.02 eV without RPBE)", "signs": "differ, but only by RPBE's"}, "rates": {"about": "By transition-state theory, at kT/h over the highest in free energy of the top and the two sides, with no tunnelling, diffusion or count of equivalent paths. Where two fragments meet, a constant is per site, and is to be multiplied by both coverages. The adsorbate's atoms vibrate harmonically on a rigid slab, with imaginary modes and those under 50 cm⁻¹ raised to that, which understates the entropy of what is loosely bound.", "°C": [200, 300, 400], "forward": {"rev-vdW-DF2_zero_point_change_to_the_top_eV": -0.01, "rev-vdW-DF2_prefactor_over_the_top_at_300_°C_per_s": "2.7e+12", "log10_rate_constant_per_s": {"rev-vdW-DF2": [10.5, 10.9, 11.1], "r²SCAN+rVV10": [10.0, 10.5, 10.8], "optB88-vdW": [10.5, 10.8, 11.1], "RPBE": [10.6, 10.9, 11.2], "range": [0.6, 0.4, 0.4], "range_without_RPBE": [0.5, 0.4, 0.3]}}, "backward": {"rev-vdW-DF2_zero_point_change_to_the_top_eV": -0.01, "rev-vdW-DF2_prefactor_over_the_top_at_300_°C_per_s": "2.5e+12", "log10_rate_constant_per_s": {"rev-vdW-DF2": [11.1, 11.3, 11.5], "r²SCAN+rVV10": [10.8, 11.1, 11.3], "optB88-vdW": [11.2, 11.4, 11.5], "RPBE": [10.2, 10.6, 10.8], "range": [1.0, 0.8, 0.7], "range_without_RPBE": [0.4, 0.3, 0.2]}}}, "in_rev-vdW-DF2": {"apart": {"AlClI3*": "Al to 1 Al; Cl to 1 Al; I to 1 Al (×3)", "AlI3*": "Al to 1 Al; I to 1 Al (×3)", "Cl*": "Cl to 2 Al"}, "along_the_path": {"before": {"eV_against_the_top_on_the_structures_mesh": -0.18, "parting_Al1–Cl2_Å": 2.52, "bonded": "Al to 1 Al; Cl to 1 Al; I to 1 Al (×3)"}, "top": {"eV_against_the_top_on_the_structures_mesh": 0.0, "parting_Al1–Cl2_Å": 3.58, "bonded": "Al to 1 Al; Cl to 2 Al; I to 1 Al (×3)"}, "after": {"eV_against_the_top_on_the_structures_mesh": -0.01, "parting_Al1–Cl2_Å": 3.72, "bonded": "Al to 1 Al; Cl to 2 Al; I to 1 Al (×3)"}}, "at_the_top": {"bonds_to_the_slab_Å": {"Al1–Al(s)": [2.56], "Cl2–Al(s)": [2.29, 2.73], "I3–Al(s)": [2.71], "I4–Al(s)": [2.69], "I5–Al(s)": [2.76]}, "own_bonds_Å": {"Al1–I3": 2.97, "Al1–I4": 3.08, "Al1–I5": 2.77}, "bader_charge_e": -2.42, "bader_charges_e": {"Al1": 0.56, "Cl2": -0.86, "I3": -0.69, "I4": -0.7, "I5": -0.73}, "work_function_eV": {"clean": 4.22, "with_it": 4.31}, "largest_move_of_a_slab_atom_Å": 0.11, "wavenumbers_cm-1": "39i 24 29 38 41 49 54 72 79 103 104 129 172 239 257", "structure_Å": "Al1 0.00 0.00 2.41; Cl2 1.12 3.39 2.04; I3 -2.35 1.80 2.70; I4 2.77 -1.30 2.75; I5 -1.43 -2.35 2.72; Al(s) 0.33 0.33 -0.11; Al(s) -0.41 4.32 -0.03; Al(s) 1.92 2.71 0.00; Al(s) -2.04 1.90 0.01; Al(s) 2.74 -1.27 0.07; Al(s) -1.23 -2.04 -0.02"}}, "run_times": ["a search for a fragment's poses with the learned potential PET-MAD (89 atoms): 540 s on 16 vCPUs (AMD EPYC).", "a search for a step's saddles with the learned potential PET-MAD (89 atoms): 679 s on 16 vCPUs (AMD EPYC).", "rev-vdW-DF2 search for a saddle and its ends in our DFT code, with the learned potential PET-MAD choosing the steps (89 atoms): 1,079 s on 16 vCPUs (Intel Xeon).", "rev-vdW-DF2 relaxation of a slab in our DFT code (84 atoms): 53 s on 16 vCPUs (Intel Xeon).", "rev-vdW-DF2 single point on a slab in our DFT code, with a search for lower electronic states, 3 runs (84 to 89 atoms): 37 to 256 s each on 16 vCPUs (AMD EPYC, Intel Xeon).", "r²SCAN+rVV10 single point on a slab in our DFT code, with a search for lower electronic states, 2 runs (84 to 89 atoms): 104 to 130 s each on 16 vCPUs (AMD EPYC).", "optB88-vdW single point on a slab in our DFT code, with a search for lower electronic states, 2 runs (84 to 89 atoms): 57 to 73 s each on 16 vCPUs (AMD EPYC, Intel Xeon).", "RPBE single point on a slab in our DFT code, with a search for lower electronic states, 2 runs (84 to 89 atoms): 42 to 44 s each on 16 vCPUs (AMD EPYC, Intel Xeon).", "searches for saddles and their ends with a learned potential, and not DFT (89 atoms): 24 s on one shared H100.", "rev-vdW-DF2 force constants of an adsorbate by finite differences in our DFT code (89 atoms): 396 s on 16 vCPUs (AMD EPYC)."]}